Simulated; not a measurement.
{"formula": "Ba3CuAu3", "space_group": "Imm2", "property": "relaxed structure and formation energy", "method": {"name": "r²SCAN", "program": "dft", "known_error": "On alloys and other crystals with few anions or none in our tests, it missed measured formation enthalpies by 0.05 eV per atom and volumes by 1.5% on average. Its competing phases and elements may have used any of our builds. Put on one zero, their energies agreed within 0.13 meV per atom in nine of ten, but about one magnetic run in fifty ended in another state."}, "notes": ["A learned potential took the relaxation's first steps, and DFT finished it. No distortion of lower symmetry was looked for, except any that an order of spins or orbitals brings, so the crystal may be unstable against one.", "The values with spin–orbit coupling rest on a further run, with no atom moved. All the others leave it out.", "The hull is built from a list of measured and predicted phases of these elements, in the same method. Most of those were relaxed by a learned potential and then loosely by DFT, which in a few left the potential's cell as it was.", "In our tests the cohesive energies of 22 transition metals missed by 0.4 eV per atom on average, and a compound carries its elements' errors in proportion.", "The states at the Fermi level are averaged over about 0.1 eV.", "A label such as Ba1 counts that element's sites, in the structure's order.", "The formation energy is relative to bcc Ba, fcc Cu and fcc Au.", "Our list of phases has no other structure of this formula, so none was compared."], "structure": {"cell": {"a": 4.474, "b": 4.67, "c": 20.736}, "sites": [["Ba", "2a", 0, 0, 0], ["Ba", "2a", 0, 0, 0.3608], ["Ba", "2b", 0, 0.5, 0.1807], ["Cu", "2b", 0, 0.5, 0.6135], ["Au", "2a", 0, 0, 0.5493], ["Au", "2a", 0, 0, 0.827], ["Au", "2b", 0, 0.5, 0.7378]], "relaxed_in": "r²SCAN", "before_relaxation": {"source": "a calculated one from the Alexandria database", "space_group": "Imm2", "cell": {"a": 4.553, "b": 4.702, "c": 20.977}, "sites": [["Ba", "2a", 0, 0, 0], ["Ba", "2a", 0, 0, 0.3615], ["Ba", "2b", 0, 0.5, 0.1805], ["Cu", "2b", 0, 0.5, 0.614], ["Au", "2a", 0, 0, 0.548], ["Au", "2a", 0, 0, 0.8273], ["Au", "2b", 0, 0.5, 0.7388]]}}, "values": {"formation_energy_eV_per_atom": -0.628, "energy_above_hull_meV_per_atom": 48, "cohesive_energy_eV_per_atom": 3.52, "band_gap_eV": 0.0, "states_at_fermi_level_per_eV_per_atom": 0.65, "unenhanced_sommerfeld_coefficient_mJ_per_K2_per_mol_of_atoms": 1.54, "density_g_per_cm3": 8.17, "volume_Å3_per_atom": 30.95, "magnetic_order": "none", "formation_energy_with_spin_orbit_eV_per_atom": -0.624, "band_gap_with_spin_orbit_eV": 0.0, "states_at_fermi_level_with_spin_orbit_per_eV_per_atom": 0.6, "dimensions_of_bonding": 3, "is_polar": true, "nearest_neighbours_Å": {"Cu–Au": 2.58, "Au–Au": 2.98, "Ba–Cu": 3.25, "Ba–Au": 3.31}, "neighbours": {"Ba1": "2 Cu at 3.25 Å and 5 Au (4 at 3.39 and 1 at 3.59 Å)", "Ba2": "7 Au (4 at 3.31, 2 at 3.39 and 1 at 3.91 Å)", "Ba3": "8 Au (4 at 3.44, 2 at 3.52 and 2 at 3.77 Å) and 4 Cu at 3.52 Å", "Cu": "3 Au (1 at 2.58 and 2 at 2.69 Å) and 6 Ba (2 at 3.25 and 4 at 3.52 Å)", "Au1": "2 Cu at 2.69 Å (121° apart) and 7 Ba (4 at 3.39, 2 at 3.52 and 1 at 3.91 Å)", "Au2": "2 Au at 2.98 Å (103° apart) and 7 Ba (4 at 3.31, 1 at 3.59 and 2 at 3.77 Å)", "Au3": "1 Cu at 2.58 Å, 2 Au at 2.98 Å and 6 Ba (2 at 3.39 and 4 at 3.44 Å)"}, "lowest_mixture_of_other_formulas": [{"formula": "BaAu", "space_group": "Pnma", "share_of_atoms": 0.857, "formation_energy_eV_per_atom": -0.789, "structure_is_from": "the Materials Project"}, {"formula": "Cu", "share_of_atoms": 0.143}], "energy_above_that_mixture_meV_per_atom": 48}, "notes_on_the_results": {"notes": ["No lower state came from starting with parallel or opposed spins."]}, "run_times": {"relaxation_and_ground_state": ["The learned potential PET-MAD, first guess at the structure, which DFT may not use (7 atoms): 15 s on 4 vCPUs (Intel Xeon).", "r²SCAN single point, 11 runs (7 atoms): from 14 s (48 k-points, spin-polarised) to 34 s (432 k-points) on 4 vCPUs (AMD EPYC), summing to 4.0 min.", "r²SCAN single point, 2 runs (14 atoms, spin-polarised, light settings): 17 s (120 k-points) and 38 s (100 k-points) on 16 vCPUs (AMD EPYC).", "r²SCAN relaxation (7 atoms, 200 k-points, 5 steps): 15 s on 16 vCPUs (AMD EPYC).", "r²SCAN single point with band energies (7 atoms, 200 k-points, bands at 220 k-points): 24 s on 16 vCPUs (AMD EPYC).", "r²SCAN single point with density of states (7 atoms, 144 k-points, 1,152-point k-mesh for the density of states): 17 s on 16 vCPUs (AMD EPYC).", "r²SCAN+SOC single point with density of states (7 atoms, 144 k-points, 1,152-point k-mesh for the density of states): 48 s on 16 vCPUs (AMD EPYC).", "Together these used 59 vCPU-minutes."]}}